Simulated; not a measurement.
{"material": "amorphous Mg₀.₇Al₀.₃O₁.₁₅ on GaN", "family": "amorphous insulators on GaN and silicon carbide", "design": {"channel": "GaN", "host": "Mg", "guest": "Al", "share": 0.3, "nitrogen": 0}, "what": "one periodic stack of partly crystallised Mg₀.₇Al₀.₃O₁.₁₅ and GaN(0001), with two interfaces", "formula": "Al18Ga120Mg42H18N120O78", "method": "Quenched from the melt with the learned potential PET-MAD, and partly relaxed in r²SCAN with the channel's inner planes held. The barriers use this stack's line-up, HSE06 edges for the channel, and dielectric-dependent PBE0 edges for the vibrating glass. The channel is two mirrored halves, whose backs are capped with hydrogen and face each other across a gap.", "check_against_measurements": {"summary": "Barriers for holes were compared with 18 photoemission values from three groups, mostly of simple oxides on GaN. A change of insulator within one group's values was 0.63 eV off, against 1.03 eV for predicting no change, but among the metal oxides alone it was hardly better than predicting no change. Barriers for electrons failed the same check (1.6 eV off, no better than no change), and oxynitrides, the interface's own dipole and the other properties are unchecked.", "properties": {"barrier for holes": {"bar": "missed, with an error in a change of 0.63 eV, where 0.5 was allowed and predicting no change gives 1.03", "least_change_taken_as_resolved": "0.65 eV"}}, "failed": {"barrier for electrons": "an error in a change of 1.63 eV, against a bar of 0.50 and 1.60 for predicting no change"}}, "known_limit": "Against 12 measured cases on GaN and SiC, ten of this method's conduction edges were within about 0.8 eV, as often high as low. MgO's was about 3 eV too low, and that of an oxide of Al and Ti 1.5 eV too high. So a change in the barrier for electrons between insulators was no better than predicting none.", "caveats": ["By our own rule, a cell is partly crystallised if its cations' strongest Bragg peak is over half a perfect crystal's. Glassy ones have 0.15 to 0.4 of it, and some lie between.", "The hybrid's gaps of these glasses can miss those of real films by about 2 eV either way. Silica's is 9.9 eV against a measured 8.9 (Afanas'ev and Stesmans, 2000), and MgO's barriers on GaN are 2.3 eV for holes and 0.1 for electrons, against a measured 1.2 and 2.8 (Supardan and colleagues, 2019)."], "why_null": "On GaN, this method put the conduction edge about 3 eV too low for MgO, and 1.5 eV too high for an oxide of Al and Ti, so it gives no barrier for electrons for insulators like those.", "against_photoemission": "This very pair wasn't compared. In the check's MgO on GaN, the insulator's conduction edge over the channel's valence edge is 2.91 eV below one group's measured value, and the barrier for holes is 1.12 eV above one group's measured value. This design may miss by another amount.", "quench_ps": 13.8, "partly_crystallised": true, "strongest_bragg_peak_of_the_cations": 0.52, "barriers_ev": {"electrons": null, "holes": 1.68}, "r2scan_gap_at_one_k_point_ev": 2.115, "largest_force_left_ev_angstrom": 0.134, "structure_from_learned_potential": {"lattice_angstrom": [[9.567, 5.524, 0.0], [-9.567, 5.524, 0.0], [0.0, 0.0, 46.412]], "sites_fractional": [["Ga", 0.9999, 0.4979, 0.6051], ["Ga", 0.1667, 0.8311, 0.6046], ["Ga", 0.0019, 0.0018, 0.6011], ["Ga", 0.1688, 0.3341, 0.6034], ["Ga", 0.3339, 0.6658, 0.6043], ["Ga", 0.332, 0.1698, 0.6016], ["Ga", 0.5015, 0.5042, 0.6041], ["Ga", 0.6656, 0.8326, 0.6045], ["Ga", 0.5004, 0.0005, 0.6055], ["Ga", 0.6673, 0.3336, 0.6056], ["Ga", 0.8331, 0.6663, 0.6024], ["Ga", 0.8316, 0.1656, 0.6061], ["N", 0.1666, 0.665, 0.5909], ["N", 0.333, 0.9999, 0.591], ["N", 0.1661, 0.1688, 0.5885], ["N", 0.3343, 0.5008, 0.5901], ["N", 0.5002, 0.8338, 0.5912], ["N", 0.5027, 0.3371, 0.5908], ["N", 0.6673, 0.6687, 0.59], ["N", 0.8312, 0.9992, 0.5908], ["N", 0.6663, 0.167, 0.5914], ["N", 0.8339, 0.4989, 0.5908], ["N", 0.0015, 0.8328, 0.5901], ["N", 0.9993, 0.3313, 0.5912], ["Ga", 0.1665, 0.6662, 0.5487], ["Ga", 0.3335, 0.9994, 0.5486], ["Ga", 0.1667, 0.1674, 0.5472], ["Ga", 0.3336, 0.5002, 0.5482], ["Ga", 0.5, 0.8335, 0.5488], ["Ga", 0.5013, 0.3345, 0.5485], ["Ga", 0.6665, 0.6671, 0.5481], ["Ga", 0.8324, 0.0002, 0.5485], ["Ga", 0.6667, 0.1668, 0.5491], ["Ga", 0.8333, 0.4992, 0.5486], ["Ga", 0.0007, 0.833, 0.548], ["Ga", 0.9995, 0.3328, 0.5489], ["N", 0.0, 0.5, 0.5348], ["N", 0.1667, 0.8333, 0.5348], ["N", 0.0, 0.0, 0.5348], ["N", 0.1667, 0.3333, 0.5348], ["N", 0.3333, 0.6667, 0.5348], ["N", 0.3333, 0.1667, 0.5348], ["N", 0.5, 0.5, 0.5348], ["N", 0.6667, 0.8333, 0.5348], ["N", 0.5, 0.0, 0.5348], ["N", 0.6667, 0.3333, 0.5348], ["N", 0.8333, 0.6667, 0.5348], ["N", 0.8333, 0.1667, 0.5348], ["Ga", 0.0, 0.5, 0.4926], ["Ga", 0.1667, 0.8333, 0.4926], ["Ga", 0.0, 0.0, 0.4926], ["Ga", 0.1667, 0.3333, 0.4926], ["Ga", 0.3333, 0.6667, 0.4926], ["Ga", 0.3333, 0.1667, 0.4926], ["Ga", 0.5, 0.5, 0.4926], ["Ga", 0.6667, 0.8333, 0.4926], ["Ga", 0.5, 0.0, 0.4926], ["Ga", 0.6667, 0.3333, 0.4926], ["Ga", 0.8333, 0.6667, 0.4926], ["Ga", 0.8333, 0.1667, 0.4926], ["N", 0.1667, 0.6667, 0.4788], ["N", 0.3333, 1.0, 0.4788], ["N", 0.1667, 0.1667, 0.4788], ["N", 0.3333, 0.5, 0.4788], ["N", 0.5, 0.8333, 0.4788], ["N", 0.5, 0.3333, 0.4788], ["N", 0.6667, 0.6667, 0.4788], ["N", 0.8333, 1.0, 0.4788], ["N", 0.6667, 0.1667, 0.4788], ["N", 0.8333, 0.5, 0.4788], ["N", 0.0, 0.8333, 0.4788], ["N", 1.0, 0.3333, 0.4788], ["Ga", 0.1667, 0.6667, 0.4367], ["Ga", 0.3333, 1.0, 0.4367], ["Ga", 0.1667, 0.1667, 0.4367], ["Ga", 0.3333, 0.5, 0.4367], ["Ga", 0.5, 0.8333, 0.4367], ["Ga", 0.5, 0.3333, 0.4367], ["Ga", 0.6667, 0.6667, 0.4367], ["Ga", 0.8333, 1.0, 0.4367], ["Ga", 0.6667, 0.1667, 0.4367], ["Ga", 0.8333, 0.5, 0.4367], ["Ga", 0.0, 0.8333, 0.4367], ["Ga", 1.0, 0.3333, 0.4367], ["N", 0.0, 0.5, 0.4229], ["N", 0.1667, 0.8333, 0.4229], ["N", 0.0, 0.0, 0.4229], ["N", 0.1667, 0.3333, 0.4229], ["N", 0.3333, 0.6667, 0.4229], ["N", 0.3333, 0.1667, 0.4229], ["N", 0.5, 0.5, 0.4229], ["N", 0.6667, 0.8333, 0.4229], ["N", 0.5, 0.0, 0.4229], ["N", 0.6667, 0.3333, 0.4229], ["N", 0.8333, 0.6667, 0.4229], ["N", 0.8333, 0.1667, 0.4229], ["Ga", 0.0, 0.5, 0.3807], ["Ga", 0.1667, 0.8333, 0.3807], ["Ga", 0.0, 0.0, 0.3807], ["Ga", 0.1667, 0.3333, 0.3807], ["Ga", 0.3333, 0.6667, 0.3807], ["Ga", 0.3333, 0.1667, 0.3807], ["Ga", 0.5, 0.5, 0.3807], ["Ga", 0.6667, 0.8333, 0.3807], ["Ga", 0.5, 0.0, 0.3807], ["Ga", 0.6667, 0.3333, 0.3807], ["Ga", 0.8333, 0.6667, 0.3807], ["Ga", 0.8333, 0.1667, 0.3807], ["N", 0.1667, 0.6667, 0.3669], ["N", 0.3333, 1.0, 0.3669], ["N", 0.1667, 0.1667, 0.3669], ["N", 0.3333, 0.5, 0.3669], ["N", 0.5, 0.8333, 0.3669], ["N", 0.5, 0.3333, 0.3669], ["N", 0.6667, 0.6667, 0.3669], ["N", 0.8333, 1.0, 0.3669], ["N", 0.6667, 0.1667, 0.3669], ["N", 0.8333, 0.5, 0.3669], ["N", 0.0, 0.8333, 0.3669], ["N", 1.0, 0.3333, 0.3669], ["H", 0.3333, 1.0, 0.3449], ["H", 0.1667, 0.1667, 0.3449], ["H", 0.3333, 0.5, 0.3449], ["H", 0.5, 0.8333, 0.3449], ["H", 0.6667, 0.6667, 0.3449], ["H", 0.6667, 0.1667, 0.3449], ["H", 0.8333, 0.5, 0.3449], ["H", 0.0, 0.8333, 0.3449], ["H", 1.0, 0.3333, 0.3449], ["Ga", 0.9994, 0.4978, 0.0024], ["Ga", 0.1553, 0.8234, 0.9978], ["Ga", 0.0019, 0.0046, 0.9987], ["Ga", 0.1646, 0.336, 0.9998], ["Ga", 0.3408, 0.6734, 0.9978], ["Ga", 0.3291, 0.1644, 0.0011], ["Ga", 0.4967, 0.4972, 0.9992], ["Ga", 0.668, 0.8391, 0.0], ["Ga", 0.4945, 0.9978, 0.999], ["Ga", 0.6625, 0.3319, 0.0024], ["Ga", 0.831, 0.6708, 0.9997], ["Ga", 0.8328, 0.1678, 0.002], ["N", 0.1686, 0.6679, 0.0131], ["N", 0.3233, 0.9928, 0.0123], ["N", 0.1657, 0.1689, 0.014], ["N", 0.3325, 0.5029, 0.0128], ["N", 0.5018, 0.8374, 0.014], ["N", 0.4943, 0.3301, 0.0146], ["N", 0.6638, 0.6678, 0.0132], ["N", 0.8364, 0.0011, 0.0142], ["N", 0.6619, 0.1639, 0.0145], ["N", 0.8317, 0.5032, 0.0138], ["N", 0.9987, 0.8358, 0.0127], ["N", 0.9995, 0.3331, 0.0154], ["Ga", 0.1681, 0.6678, 0.0555], ["Ga", 0.332, 0.9985, 0.0553], ["Ga", 0.1662, 0.1669, 0.0559], ["Ga", 0.3334, 0.5008, 0.0552], ["Ga", 0.5002, 0.8337, 0.0557], ["Ga", 0.499, 0.3332, 0.0564], ["Ga", 0.6662, 0.6668, 0.0555], ["Ga", 0.8339, 0.9997, 0.056], ["Ga", 0.6657, 0.1656, 0.0562], ["Ga", 0.8332, 0.5008, 0.0561], ["Ga", 0.0004, 0.8341, 0.0555], ["Ga", 0.0004, 0.3331, 0.0568], ["N", 0.0, 0.5, 0.0697], ["N", 0.1667, 0.8333, 0.0697], ["N", 0.0, 0.0, 0.0697], ["N", 0.1667, 0.3333, 0.0697], ["N", 0.3333, 0.6667, 0.0697], ["N", 0.3333, 0.1667, 0.0697], ["N", 0.5, 0.5, 0.0697], ["N", 0.6667, 0.8333, 0.0697], ["N", 0.5, 0.0, 0.0697], ["N", 0.6667, 0.3333, 0.0697], ["N", 0.8333, 0.6667, 0.0697], ["N", 0.8333, 0.1667, 0.0697], ["Ga", 0.0, 0.5, 0.1119], ["Ga", 0.1667, 0.8333, 0.1119], ["Ga", 0.0, 0.0, 0.1119], ["Ga", 0.1667, 0.3333, 0.1119], ["Ga", 0.3333, 0.6667, 0.1119], ["Ga", 0.3333, 0.1667, 0.1119], ["Ga", 0.5, 0.5, 0.1119], ["Ga", 0.6667, 0.8333, 0.1119], ["Ga", 0.5, 0.0, 0.1119], ["Ga", 0.6667, 0.3333, 0.1119], ["Ga", 0.8333, 0.6667, 0.1119], ["Ga", 0.8333, 0.1667, 0.1119], ["N", 0.1667, 0.6667, 0.1257], ["N", 0.3333, 1.0, 0.1257], ["N", 0.1667, 0.1667, 0.1257], ["N", 0.3333, 0.5, 0.1257], ["N", 0.5, 0.8333, 0.1257], ["N", 0.5, 0.3333, 0.1257], ["N", 0.6667, 0.6667, 0.1257], ["N", 0.8333, 1.0, 0.1257], ["N", 0.6667, 0.1667, 0.1257], ["N", 0.8333, 0.5, 0.1257], ["N", 0.0, 0.8333, 0.1257], ["N", 1.0, 0.3333, 0.1257], ["Ga", 0.1667, 0.6667, 0.1679], ["Ga", 0.3333, 1.0, 0.1679], ["Ga", 0.1667, 0.1667, 0.1679], ["Ga", 0.3333, 0.5, 0.1679], ["Ga", 0.5, 0.8333, 0.1679], ["Ga", 0.5, 0.3333, 0.1679], ["Ga", 0.6667, 0.6667, 0.1679], ["Ga", 0.8333, 1.0, 0.1679], ["Ga", 0.6667, 0.1667, 0.1679], ["Ga", 0.8333, 0.5, 0.1679], ["Ga", 0.0, 0.8333, 0.1679], ["Ga", 1.0, 0.3333, 0.1679], ["N", 0.0, 0.5, 0.1817], ["N", 0.1667, 0.8333, 0.1817], ["N", 0.0, 0.0, 0.1817], ["N", 0.1667, 0.3333, 0.1817], ["N", 0.3333, 0.6667, 0.1817], ["N", 0.3333, 0.1667, 0.1817], ["N", 0.5, 0.5, 0.1817], ["N", 0.6667, 0.8333, 0.1817], ["N", 0.5, 0.0, 0.1817], ["N", 0.6667, 0.3333, 0.1817], ["N", 0.8333, 0.6667, 0.1817], ["N", 0.8333, 0.1667, 0.1817], ["Ga", 0.0, 0.5, 0.2238], ["Ga", 0.1667, 0.8333, 0.2238], ["Ga", 0.0, 0.0, 0.2238], ["Ga", 0.1667, 0.3333, 0.2238], ["Ga", 0.3333, 0.6667, 0.2238], ["Ga", 0.3333, 0.1667, 0.2238], ["Ga", 0.5, 0.5, 0.2238], ["Ga", 0.6667, 0.8333, 0.2238], ["Ga", 0.5, 0.0, 0.2238], ["Ga", 0.6667, 0.3333, 0.2238], ["Ga", 0.8333, 0.6667, 0.2238], ["Ga", 0.8333, 0.1667, 0.2238], ["N", 0.1667, 0.6667, 0.2376], ["N", 0.3333, 1.0, 0.2376], ["N", 0.1667, 0.1667, 0.2376], ["N", 0.3333, 0.5, 0.2376], ["N", 0.5, 0.8333, 0.2376], ["N", 0.5, 0.3333, 0.2376], ["N", 0.6667, 0.6667, 0.2376], ["N", 0.8333, 1.0, 0.2376], ["N", 0.6667, 0.1667, 0.2376], ["N", 0.8333, 0.5, 0.2376], ["N", 0.0, 0.8333, 0.2376], ["N", 1.0, 0.3333, 0.2376], ["H", 0.3333, 1.0, 0.2596], ["H", 0.1667, 0.1667, 0.2596], ["H", 0.3333, 0.5, 0.2596], ["H", 0.5, 0.8333, 0.2596], ["H", 0.6667, 0.6667, 0.2596], ["H", 0.6667, 0.1667, 0.2596], ["H", 0.8333, 0.5, 0.2596], ["H", 0.0, 0.8333, 0.2596], ["H", 1.0, 0.3333, 0.2596], ["O", 0.1289, 0.7972, 0.954], ["Mg", 0.8984, 0.4519, 0.7231], ["Al", 0.3258, 0.1327, 0.7109], ["Al", 0.3286, 0.503, 0.6644], ["O", 0.8199, 0.3139, 0.9192], ["Mg", 0.7834, 0.1286, 0.723], ["Mg", 0.9964, 0.005, 0.7146], ["O", 0.0671, 0.9817, 0.7929], ["O", 0.0849, 0.1881, 0.8569], ["Mg", 0.1907, 0.0024, 0.7597], ["Mg", 0.4851, 0.8412, 0.8479], ["Mg", 0.0351, 0.0638, 0.8889], ["O", 0.6986, 0.8385, 0.7915], ["Al", 0.6936, 0.6876, 0.6622], ["O", 0.1574, 0.964, 0.8462], ["Mg", 0.9954, 0.3337, 0.939], ["Al", 0.966, 0.7502, 0.9304], ["O", 0.358, 0.3726, 0.6883], ["O", 0.0019, 0.491, 0.963], ["O", 0.4999, 0.2815, 0.8435], ["O", 0.9139, 0.131, 0.907], ["O", 0.5099, 0.526, 0.6443], ["O", 0.5374, 0.2804, 0.9046], ["O", 0.0767, 0.5971, 0.7455], ["O", 0.463, 0.2763, 0.7806], ["O", 0.659, 0.3262, 0.9628], ["Mg", 0.8434, 0.0176, 0.9436], ["Mg", 0.9877, 0.3242, 0.668], ["O", 0.835, 0.6817, 0.9591], ["O", 0.8283, 0.2934, 0.6963], ["Mg", 0.8707, 0.8755, 0.7714], ["Mg", 0.309, 0.6281, 0.7207], ["O", 0.5133, 0.4877, 0.9604], ["O", 0.0411, 0.8685, 0.734], ["O", 0.1829, 0.0368, 0.6852], ["O", 0.5804, 0.7042, 0.9123], ["O", 0.3849, 0.465, 0.8707], ["Al", 0.4586, 0.3556, 0.8139], ["Mg", 0.1805, 0.3201, 0.7124], ["O", 0.2837, 0.3262, 0.8081], ["O", 0.9534, 0.6265, 0.6959], ["Mg", 0.3295, 0.3437, 0.7637], ["O", 0.9259, 0.3081, 0.7579], ["O", 0.4912, 0.9931, 0.6453], ["Mg", 0.4974, 0.3206, 0.944], ["O", 0.1415, 0.5007, 0.9115], ["Mg", 0.1664, 0.6511, 0.6649], ["O", 0.8282, 0.6703, 0.6426], ["O", 0.6654, 0.2202, 0.804], ["O", 0.148, 0.4894, 0.8537], ["O", 0.6808, 0.8507, 0.9602], ["O", 0.996, 0.4937, 0.645], ["Mg", 0.2729, 0.4937, 0.8234], ["O", 0.8021, 0.6809, 0.7579], ["O", 0.8324, 0.1681, 0.9629], ["O", 0.6283, 0.036, 0.9102], ["O", 0.8351, 0.9895, 0.7393], ["Al", 0.0912, 0.4586, 0.7638], ["Mg", 0.6458, 0.1653, 0.6711], ["O", 0.8723, 0.5858, 0.9122], ["O", 0.022, 0.7022, 0.8081], ["O", 0.1266, 0.7111, 0.8681], ["O", 0.6651, 0.5649, 0.6912], ["Mg", 0.4925, 0.3359, 0.6618], ["O", 0.4187, 0.7038, 0.8132], ["O", 0.0189, 0.0265, 0.9579], ["Mg", 0.3295, 0.0124, 0.6596], ["Mg", 0.1724, 0.3551, 0.8813], ["O", 0.1489, 0.3157, 0.9602], ["Mg", 0.7445, 0.4017, 0.8931], ["O", 0.3335, 0.6541, 0.6444], ["Mg", 0.1715, 0.6291, 0.9442], ["Mg", 0.3976, 0.2976, 0.8809], ["Mg", 0.6521, 0.666, 0.9454], ["Mg", 0.1207, 0.7584, 0.7192], ["O", 0.4674, 0.1774, 0.6875], ["O", 0.6051, 0.7477, 0.8514], ["Mg", 0.3034, 0.9786, 0.943], ["Mg", 0.8359, 0.5064, 0.6628], ["Mg", 0.8335, 0.4725, 0.9467], ["O", 0.3154, 0.1597, 0.9596], ["O", 0.3553, 0.7061, 0.9589], ["O", 0.6423, 0.1022, 0.7547], ["O", 0.1792, 0.4834, 0.688], ["Al", 0.1551, 0.8777, 0.8789], ["O", 0.6656, 0.3405, 0.6458], ["O", 0.3839, 0.7239, 0.8818], ["O", 0.2231, 0.443, 0.7461], ["O", 0.5039, 0.0232, 0.8496], ["O", 0.0168, 0.0139, 0.6409], ["O", 0.493, 0.4853, 0.7426], ["O", 0.5925, 0.9881, 0.6992], ["Al", 0.1322, 0.8823, 0.8124], ["O", 0.1518, 0.5405, 0.7969], ["O", 0.2856, 0.9238, 0.7906], ["Al", 0.5862, 0.7044, 0.8144], ["Mg", 0.4762, 0.1036, 0.7777], ["O", 0.668, 0.8257, 0.6458], ["Al", 0.1753, 0.184, 0.9454], ["O", 0.2286, 0.1797, 0.7355], ["Al", 0.1606, 0.1612, 0.6599], ["O", 0.3575, 0.0231, 0.7354], ["O", 0.7774, 0.4295, 0.7592], ["Mg", 0.6372, 0.4974, 0.7676], ["O", 0.0235, 0.8797, 0.9025], ["Al", 0.2015, 0.6135, 0.8816], ["Al", 0.5028, 0.5197, 0.7072], ["O", 0.2969, 0.7939, 0.6988], ["Mg", 0.839, 0.7067, 0.7164], ["O", 0.216, 0.2175, 0.9085], ["Al", 0.4413, 0.9292, 0.7217], ["O", 0.4827, 0.0079, 0.9594], ["Mg", 0.6429, 0.9132, 0.7602], ["O", 0.3011, 0.9617, 0.9017], ["O", 0.7417, 0.2575, 0.866], ["O", 0.0338, 0.1679, 0.6874], ["Mg", 0.0055, 0.8419, 0.6615], ["O", 0.5668, 0.5366, 0.8063], ["Mg", 0.3118, 0.7484, 0.7851], ["Mg", 0.4905, 0.0714, 0.8902], ["O", 0.4315, 0.8066, 0.7486], ["Mg", 0.4984, 0.8295, 0.6677], ["Mg", 0.933, 0.625, 0.7716], ["Mg", 0.5205, 0.8299, 0.9329], ["Al", 0.7865, 0.1738, 0.8951], ["Mg", 0.6653, 0.1631, 0.946], ["O", 0.8276, 0.1561, 0.6458], ["O", 0.319, 0.1779, 0.6411], ["Mg", 0.1373, 0.132, 0.824], ["Al", 0.6071, 0.1971, 0.8392], ["O", 0.8505, 0.8415, 0.6853], ["O", 0.1642, 0.8256, 0.645], ["Mg", 0.8488, 0.0002, 0.6619], ["Mg", 0.07, 0.5867, 0.8315], ["Al", 0.7588, 0.2686, 0.7719], ["O", 0.1878, 0.3334, 0.6436], ["O", 0.46, 0.6431, 0.6924], ["Al", 0.4955, 0.6443, 0.8803]]}, "structure_after_r2scan": {"lattice_angstrom": [[9.567, 5.524, 0.0], [-9.567, 5.524, 0.0], [0.0, 0.0, 46.412]], "sites_fractional": [["Ga", 0.9998, 0.4979, 0.6058], ["Ga", 0.1666, 0.831, 0.6054], ["Ga", 0.0021, 0.0021, 0.602], ["Ga", 0.1691, 0.334, 0.6041], ["Ga", 0.3337, 0.6654, 0.605], ["Ga", 0.3317, 0.1696, 0.6023], ["Ga", 0.5014, 0.5043, 0.6048], ["Ga", 0.6656, 0.8324, 0.6052], ["Ga", 0.5003, 0.0001, 0.6062], ["Ga", 0.6673, 0.3337, 0.6062], ["Ga", 0.833, 0.6665, 0.6032], ["Ga", 0.8318, 0.1656, 0.6067], ["N", 0.1667, 0.6651, 0.5914], ["N", 0.3329, 0.9999, 0.5914], ["N", 0.1661, 0.1688, 0.589], ["N", 0.3344, 0.5008, 0.5905], ["N", 0.5001, 0.8333, 0.5916], ["N", 0.5026, 0.3371, 0.5912], ["N", 0.6674, 0.6687, 0.5904], ["N", 0.8314, 0.999, 0.5912], ["N", 0.6665, 0.1671, 0.5918], ["N", 0.8339, 0.4993, 0.5912], ["N", 0.0014, 0.833, 0.5906], ["N", 0.9997, 0.3315, 0.5917], ["Ga", 0.1665, 0.6662, 0.5492], ["Ga", 0.3335, 0.9995, 0.5491], ["Ga", 0.1668, 0.1676, 0.5477], ["Ga", 0.3335, 0.5002, 0.5487], ["Ga", 0.5001, 0.8335, 0.5492], ["Ga", 0.5013, 0.3345, 0.549], ["Ga", 0.6665, 0.6672, 0.5486], ["Ga", 0.8323, 0.0001, 0.549], ["Ga", 0.6667, 0.1668, 0.5496], ["Ga", 0.8334, 0.4992, 0.5491], ["Ga", 0.0006, 0.833, 0.5485], ["Ga", 0.9996, 0.3328, 0.5494], ["N", 0.0, 0.5, 0.5348], ["N", 0.1667, 0.8333, 0.5348], ["N", 0.0, 0.0, 0.5348], ["N", 0.1667, 0.3333, 0.5348], ["N", 0.3333, 0.6667, 0.5348], ["N", 0.3333, 0.1667, 0.5348], ["N", 0.5, 0.5, 0.5348], ["N", 0.6667, 0.8333, 0.5348], ["N", 0.5, 0.0, 0.5348], ["N", 0.6667, 0.3333, 0.5348], ["N", 0.8333, 0.6667, 0.5348], ["N", 0.8333, 0.1667, 0.5348], ["Ga", 0.0, 0.5, 0.4926], ["Ga", 0.1667, 0.8333, 0.4926], ["Ga", 0.0, 0.0, 0.4926], ["Ga", 0.1667, 0.3333, 0.4926], ["Ga", 0.3333, 0.6667, 0.4926], ["Ga", 0.3333, 0.1667, 0.4926], ["Ga", 0.5, 0.5, 0.4926], ["Ga", 0.6667, 0.8333, 0.4926], ["Ga", 0.5, 0.0, 0.4926], ["Ga", 0.6667, 0.3333, 0.4926], ["Ga", 0.8333, 0.6667, 0.4926], ["Ga", 0.8333, 0.1667, 0.4926], ["N", 0.1667, 0.6667, 0.4788], ["N", 0.3333, 1.0, 0.4788], ["N", 0.1667, 0.1667, 0.4788], ["N", 0.3333, 0.5, 0.4788], ["N", 0.5, 0.8333, 0.4788], ["N", 0.5, 0.3333, 0.4788], ["N", 0.6667, 0.6667, 0.4788], ["N", 0.8333, 1.0, 0.4788], ["N", 0.6667, 0.1667, 0.4788], ["N", 0.8333, 0.5, 0.4788], ["N", 0.0, 0.8333, 0.4788], ["N", 1.0, 0.3333, 0.4788], ["Ga", 0.1667, 0.6667, 0.4367], ["Ga", 0.3333, 1.0, 0.4367], ["Ga", 0.1667, 0.1667, 0.4367], ["Ga", 0.3333, 0.5, 0.4367], ["Ga", 0.5, 0.8333, 0.4367], ["Ga", 0.5, 0.3333, 0.4367], ["Ga", 0.6667, 0.6667, 0.4367], ["Ga", 0.8333, 1.0, 0.4367], ["Ga", 0.6667, 0.1667, 0.4367], ["Ga", 0.8333, 0.5, 0.4367], ["Ga", 0.0, 0.8333, 0.4367], ["Ga", 1.0, 0.3333, 0.4367], ["N", 0.0, 0.5, 0.4229], ["N", 0.1667, 0.8333, 0.4229], ["N", 0.0, 0.0, 0.4229], ["N", 0.1667, 0.3333, 0.4229], ["N", 0.3333, 0.6667, 0.4229], ["N", 0.3333, 0.1667, 0.4229], ["N", 0.5, 0.5, 0.4229], ["N", 0.6667, 0.8333, 0.4229], ["N", 0.5, 0.0, 0.4229], ["N", 0.6667, 0.3333, 0.4229], ["N", 0.8333, 0.6667, 0.4229], ["N", 0.8333, 0.1667, 0.4229], ["Ga", 0.0, 0.5, 0.3807], ["Ga", 0.1667, 0.8333, 0.3807], ["Ga", 0.0, 0.0, 0.3807], ["Ga", 0.1667, 0.3333, 0.3807], ["Ga", 0.3333, 0.6667, 0.3807], ["Ga", 0.3333, 0.1667, 0.3807], ["Ga", 0.5, 0.5, 0.3807], ["Ga", 0.6667, 0.8333, 0.3807], ["Ga", 0.5, 0.0, 0.3807], ["Ga", 0.6667, 0.3333, 0.3807], ["Ga", 0.8333, 0.6667, 0.3807], ["Ga", 0.8333, 0.1667, 0.3807], ["N", 0.1667, 0.6667, 0.3669], ["N", 0.3333, 1.0, 0.3669], ["N", 0.1667, 0.1667, 0.3669], ["N", 0.3333, 0.5, 0.3669], ["N", 0.5, 0.8333, 0.3669], ["N", 0.5, 0.3333, 0.3669], ["N", 0.6667, 0.6667, 0.3669], ["N", 0.8333, 1.0, 0.3669], ["N", 0.6667, 0.1667, 0.3669], ["N", 0.8333, 0.5, 0.3669], ["N", 0.0, 0.8333, 0.3669], ["N", 1.0, 0.3333, 0.3669], ["H", 0.3333, 1.0, 0.3449], ["H", 0.1667, 0.1667, 0.3449], ["H", 0.3333, 0.5, 0.3449], ["H", 0.5, 0.8333, 0.3449], ["H", 0.6667, 0.6667, 0.3449], ["H", 0.6667, 0.1667, 0.3449], ["H", 0.8333, 0.5, 0.3449], ["H", 0.0, 0.8333, 0.3449], ["H", 1.0, 0.3333, 0.3449], ["Ga", 0.0015, 0.4975, 0.0022], ["Ga", 0.1574, 0.8235, 0.9977], ["Ga", 0.0038, 0.0043, 0.9988], ["Ga", 0.166, 0.3352, 0.9997], ["Ga", 0.3425, 0.6734, 0.9979], ["Ga", 0.3311, 0.1643, 0.0012], ["Ga", 0.4988, 0.4969, 0.9993], ["Ga", 0.6696, 0.8389, 0.0], ["Ga", 0.4969, 0.9981, 0.9991], ["Ga", 0.6649, 0.3318, 0.0022], ["Ga", 0.8337, 0.6711, 0.9996], ["Ga", 0.835, 0.1674, 0.0018], ["N", 0.17, 0.6677, 0.0131], ["N", 0.3255, 0.993, 0.0124], ["N", 0.1676, 0.1686, 0.014], ["N", 0.3341, 0.5024, 0.0127], ["N", 0.5037, 0.8374, 0.014], ["N", 0.4969, 0.33, 0.0146], ["N", 0.666, 0.6677, 0.0132], ["N", 0.8381, 0.0008, 0.0142], ["N", 0.6645, 0.1642, 0.0144], ["N", 0.834, 0.5033, 0.0136], ["N", 0.001, 0.8359, 0.0128], ["N", 0.0013, 0.3327, 0.0153], ["Ga", 0.1683, 0.6678, 0.0554], ["Ga", 0.332, 0.9985, 0.0552], ["Ga", 0.1663, 0.167, 0.0558], ["Ga", 0.3334, 0.5007, 0.055], ["Ga", 0.5004, 0.8338, 0.0556], ["Ga", 0.4991, 0.3332, 0.0562], ["Ga", 0.6663, 0.6669, 0.0554], ["Ga", 0.8341, 0.9997, 0.0559], ["Ga", 0.6659, 0.1656, 0.0561], ["Ga", 0.8334, 0.5009, 0.0559], ["Ga", 0.0006, 0.8341, 0.0553], ["Ga", 0.0006, 0.333, 0.0565], ["N", 0.0, 0.5, 0.0697], ["N", 0.1667, 0.8333, 0.0697], ["N", 0.0, 0.0, 0.0697], ["N", 0.1667, 0.3333, 0.0697], ["N", 0.3333, 0.6667, 0.0697], ["N", 0.3333, 0.1667, 0.0697], ["N", 0.5, 0.5, 0.0697], ["N", 0.6667, 0.8333, 0.0697], ["N", 0.5, 0.0, 0.0697], ["N", 0.6667, 0.3333, 0.0697], ["N", 0.8333, 0.6667, 0.0697], ["N", 0.8333, 0.1667, 0.0697], ["Ga", 0.0, 0.5, 0.1119], ["Ga", 0.1667, 0.8333, 0.1119], ["Ga", 0.0, 0.0, 0.1119], ["Ga", 0.1667, 0.3333, 0.1119], ["Ga", 0.3333, 0.6667, 0.1119], ["Ga", 0.3333, 0.1667, 0.1119], ["Ga", 0.5, 0.5, 0.1119], ["Ga", 0.6667, 0.8333, 0.1119], ["Ga", 0.5, 0.0, 0.1119], ["Ga", 0.6667, 0.3333, 0.1119], ["Ga", 0.8333, 0.6667, 0.1119], ["Ga", 0.8333, 0.1667, 0.1119], ["N", 0.1667, 0.6667, 0.1257], ["N", 0.3333, 1.0, 0.1257], ["N", 0.1667, 0.1667, 0.1257], ["N", 0.3333, 0.5, 0.1257], ["N", 0.5, 0.8333, 0.1257], ["N", 0.5, 0.3333, 0.1257], ["N", 0.6667, 0.6667, 0.1257], ["N", 0.8333, 1.0, 0.1257], ["N", 0.6667, 0.1667, 0.1257], ["N", 0.8333, 0.5, 0.1257], ["N", 0.0, 0.8333, 0.1257], ["N", 1.0, 0.3333, 0.1257], ["Ga", 0.1667, 0.6667, 0.1679], ["Ga", 0.3333, 1.0, 0.1679], ["Ga", 0.1667, 0.1667, 0.1679], ["Ga", 0.3333, 0.5, 0.1679], ["Ga", 0.5, 0.8333, 0.1679], ["Ga", 0.5, 0.3333, 0.1679], ["Ga", 0.6667, 0.6667, 0.1679], ["Ga", 0.8333, 1.0, 0.1679], ["Ga", 0.6667, 0.1667, 0.1679], ["Ga", 0.8333, 0.5, 0.1679], ["Ga", 0.0, 0.8333, 0.1679], ["Ga", 1.0, 0.3333, 0.1679], ["N", 0.0, 0.5, 0.1817], ["N", 0.1667, 0.8333, 0.1817], ["N", 0.0, 0.0, 0.1817], ["N", 0.1667, 0.3333, 0.1817], ["N", 0.3333, 0.6667, 0.1817], ["N", 0.3333, 0.1667, 0.1817], ["N", 0.5, 0.5, 0.1817], ["N", 0.6667, 0.8333, 0.1817], ["N", 0.5, 0.0, 0.1817], ["N", 0.6667, 0.3333, 0.1817], ["N", 0.8333, 0.6667, 0.1817], ["N", 0.8333, 0.1667, 0.1817], ["Ga", 0.0, 0.5, 0.2238], ["Ga", 0.1667, 0.8333, 0.2238], ["Ga", 0.0, 0.0, 0.2238], ["Ga", 0.1667, 0.3333, 0.2238], ["Ga", 0.3333, 0.6667, 0.2238], ["Ga", 0.3333, 0.1667, 0.2238], ["Ga", 0.5, 0.5, 0.2238], ["Ga", 0.6667, 0.8333, 0.2238], ["Ga", 0.5, 0.0, 0.2238], ["Ga", 0.6667, 0.3333, 0.2238], ["Ga", 0.8333, 0.6667, 0.2238], ["Ga", 0.8333, 0.1667, 0.2238], ["N", 0.1667, 0.6667, 0.2376], ["N", 0.3333, 1.0, 0.2376], ["N", 0.1667, 0.1667, 0.2376], ["N", 0.3333, 0.5, 0.2376], ["N", 0.5, 0.8333, 0.2376], ["N", 0.5, 0.3333, 0.2376], ["N", 0.6667, 0.6667, 0.2376], ["N", 0.8333, 1.0, 0.2376], ["N", 0.6667, 0.1667, 0.2376], ["N", 0.8333, 0.5, 0.2376], ["N", 0.0, 0.8333, 0.2376], ["N", 1.0, 0.3333, 0.2376], ["H", 0.3333, 1.0, 0.2596], ["H", 0.1667, 0.1667, 0.2596], ["H", 0.3333, 0.5, 0.2596], ["H", 0.5, 0.8333, 0.2596], ["H", 0.6667, 0.6667, 0.2596], ["H", 0.6667, 0.1667, 0.2596], ["H", 0.8333, 0.5, 0.2596], ["H", 0.0, 0.8333, 0.2596], ["H", 1.0, 0.3333, 0.2596], ["O", 0.1313, 0.7969, 0.9543], ["Mg", 0.8982, 0.4496, 0.724], ["Al", 0.3256, 0.1308, 0.7118], ["Al", 0.3286, 0.5028, 0.665], ["O", 0.8221, 0.3128, 0.919], ["Mg", 0.7842, 0.1271, 0.7237], ["Mg", 0.9974, 0.0047, 0.7154], ["O", 0.0678, 0.98, 0.7935], ["O", 0.089, 0.1897, 0.8572], ["Mg", 0.1912, 0.0014, 0.7604], ["Mg", 0.4883, 0.8386, 0.8482], ["Mg", 0.0398, 0.065, 0.8888], ["O", 0.6988, 0.8356, 0.7921], ["Al", 0.6939, 0.6879, 0.663], ["O", 0.1615, 0.965, 0.8467], ["Mg", 0.9978, 0.3325, 0.9386], ["Al", 0.9696, 0.7496, 0.9302], ["O", 0.3581, 0.3733, 0.6889], ["O", 0.0051, 0.4903, 0.9629], ["O", 0.5012, 0.2771, 0.8436], ["O", 0.9189, 0.1327, 0.9073], ["O", 0.5101, 0.5262, 0.6449], ["O", 0.5417, 0.2787, 0.9049], ["O", 0.0763, 0.595, 0.7463], ["O", 0.4634, 0.2741, 0.7808], ["O", 0.6618, 0.3258, 0.9627], ["Mg", 0.8456, 0.0166, 0.9433], ["Mg", 0.988, 0.324, 0.6688], ["O", 0.8394, 0.6823, 0.9592], ["O", 0.8283, 0.2923, 0.6969], ["Mg", 0.8713, 0.8735, 0.7722], ["Mg", 0.309, 0.627, 0.7214], ["O", 0.5183, 0.4874, 0.9607], ["O", 0.042, 0.8678, 0.7346], ["O", 0.1833, 0.0369, 0.6858], ["O", 0.5852, 0.7039, 0.9125], ["O", 0.3897, 0.4633, 0.8715], ["Al", 0.4604, 0.3525, 0.8142], ["Mg", 0.1806, 0.3199, 0.7132], ["O", 0.2861, 0.3251, 0.8086], ["O", 0.9544, 0.6256, 0.6966], ["Mg", 0.3303, 0.3428, 0.7642], ["O", 0.927, 0.3058, 0.7585], ["O", 0.4908, 0.9927, 0.6458], ["Mg", 0.5, 0.3202, 0.9438], ["O", 0.1457, 0.5001, 0.9118], ["Mg", 0.1656, 0.6501, 0.6657], ["O", 0.8287, 0.671, 0.6433], ["O", 0.667, 0.2166, 0.8043], ["O", 0.1519, 0.4897, 0.8541], ["O", 0.6834, 0.85, 0.9603], ["O", 0.9951, 0.4934, 0.6456], ["Mg", 0.2743, 0.4919, 0.8235], ["O", 0.8028, 0.6789, 0.7585], ["O", 0.8344, 0.1666, 0.9628], ["O", 0.6324, 0.0355, 0.9103], ["O", 0.8354, 0.9871, 0.7398], ["Al", 0.0914, 0.4567, 0.7646], ["Mg", 0.6453, 0.1648, 0.672], ["O", 0.8749, 0.5857, 0.912], ["O", 0.0216, 0.7013, 0.8093], ["O", 0.1312, 0.7116, 0.8688], ["O", 0.6653, 0.5646, 0.6917], ["Mg", 0.4923, 0.3358, 0.6626], ["O", 0.42, 0.7017, 0.8135], ["O", 0.0209, 0.0265, 0.9582], ["Mg", 0.3295, 0.0116, 0.6606], ["Mg", 0.1773, 0.3556, 0.8814], ["O", 0.1499, 0.3133, 0.9603], ["Mg", 0.748, 0.4018, 0.8925], ["O", 0.3326, 0.6534, 0.645], ["Mg", 0.1748, 0.6296, 0.9439], ["Mg", 0.4018, 0.2951, 0.881], ["Mg", 0.6563, 0.6655, 0.9454], ["Mg", 0.1212, 0.757, 0.7203], ["O", 0.4672, 0.1774, 0.6882], ["O", 0.6073, 0.7446, 0.8517], ["Mg", 0.3063, 0.9786, 0.9431], ["Mg", 0.8354, 0.506, 0.6638], ["Mg", 0.8366, 0.4715, 0.9462], ["O", 0.3178, 0.16, 0.9599], ["O", 0.358, 0.7073, 0.9592], ["O", 0.6424, 0.0992, 0.7552], ["O", 0.1794, 0.4831, 0.6886], ["Al", 0.1591, 0.8781, 0.8791], ["O", 0.6655, 0.3406, 0.6463], ["O", 0.3883, 0.7226, 0.8824], ["O", 0.2238, 0.4428, 0.7468], ["O", 0.5069, 0.0202, 0.8498], ["O", 0.0173, 0.0142, 0.6417], ["O", 0.4936, 0.485, 0.7432], ["O", 0.5927, 0.9872, 0.6996], ["Al", 0.1332, 0.8815, 0.813], ["O", 0.1524, 0.5393, 0.7975], ["O", 0.2852, 0.9209, 0.791], ["Al", 0.5866, 0.701, 0.8148], ["Mg", 0.4761, 0.1014, 0.778], ["O", 0.6686, 0.8257, 0.6464], ["Al", 0.1772, 0.1827, 0.9453], ["O", 0.2286, 0.1789, 0.736], ["Al", 0.1616, 0.1614, 0.6607], ["O", 0.3569, 0.0204, 0.7358], ["O", 0.7775, 0.4267, 0.76], ["Mg", 0.6374, 0.4953, 0.7682], ["O", 0.0283, 0.881, 0.903], ["Al", 0.206, 0.6135, 0.882], ["Al", 0.5036, 0.5199, 0.7079], ["O", 0.2969, 0.7929, 0.6993], ["Mg", 0.8401, 0.7065, 0.7172], ["O", 0.2206, 0.2173, 0.9088], ["Al", 0.4418, 0.9281, 0.7222], ["O", 0.4858, 0.0088, 0.9597], ["Mg", 0.6436, 0.9106, 0.7608], ["O", 0.3047, 0.9608, 0.902], ["O", 0.7441, 0.2549, 0.866], ["O", 0.0347, 0.1678, 0.688], ["Mg", 0.0064, 0.8424, 0.6627], ["O", 0.5687, 0.5338, 0.8071], ["Mg", 0.3124, 0.7465, 0.7856], ["Mg", 0.4935, 0.0696, 0.8901], ["O", 0.4318, 0.8052, 0.7491], ["Mg", 0.498, 0.8289, 0.6685], ["Mg", 0.933, 0.6229, 0.7728], ["Mg", 0.5234, 0.8286, 0.9326], ["Al", 0.7903, 0.173, 0.895], ["Mg", 0.6681, 0.1628, 0.9456], ["O", 0.8282, 0.1556, 0.6464], ["O", 0.3194, 0.1772, 0.6417], ["Mg", 0.1388, 0.1315, 0.8243], ["Al", 0.609, 0.1938, 0.8393], ["O", 0.8506, 0.8412, 0.686], ["O", 0.164, 0.8251, 0.6457], ["Mg", 0.8493, 0.0004, 0.6629], ["Mg", 0.0727, 0.5869, 0.8322], ["Al", 0.7596, 0.2656, 0.7722], ["O", 0.1889, 0.3331, 0.6441], ["O", 0.46, 0.6423, 0.6929], ["Al", 0.4993, 0.6428, 0.8805]]}, "definitions": "The barrier for holes is the channel's valence edge less the insulator's, and that for electrons is the insulator's conduction edge less the channel's. By our own rule, the glass's valence edge passes over one filled level for every 20 anions, which in oxides usually puts it 0.2 to 0.7 eV under the highest, and with nitrogen can put it further. Its conduction edge passes over up to as many empty levels that are spread over fewer than ten atoms.", "run_times": ["r²SCAN and HSE06 on the channel's crystal (4 atoms): 11 s on 16 vCPUs (Intel Xeon).", "melt, quench and vibrations of the glass with PET-MAD, 6 runs (129 atoms): 3,215 to 3,412 s each on 4 vCPUs (AMD EPYC).", "r²SCAN relaxation of the glass in the DFT code, 6 runs (129 atoms): 93 to 545 s each on 16 vCPUs (AMD EPYC, Intel Xeon).", "levels of the glass in the DFT code, once with HSE06 and twice with dielectric-dependent PBE0, 6 runs (129 atoms): 276 to 616 s each on 16 vCPUs (AMD EPYC, Intel Xeon).", "melt and quench of the insulator on the channel with PET-MAD, 10 runs (306 atoms): 802 to 1,807 s each on 16 vCPUs (AMD EPYC, Intel Xeon).", "r²SCAN relaxation of the stack in the DFT code, 10 runs (396 atoms): 288 to 1,041 s each on 16 vCPUs (AMD EPYC, Intel Xeon)."]}